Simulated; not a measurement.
{"formula": "YAcO2S", "space_group": "P4mm", "property": "effective masses", "method": {"name": "r²SCAN without spin–orbit coupling or phonons, as the bare bands' conductivity masses, averaged over each edge's carriers at 300 K", "program": "The DFT code and BoltzTraP2 26.3.1", "known_error": "In our tests against HSE06 with spin–orbit coupling, r²SCAN's mean masses were 8% off for the electrons of 12 semiconductors and 13% off for the holes of nine, which were mostly too light."}, "notes": ["A carrier's mass is the harmonic mean over directions.", "The distance to the next band is the least at one k-point, among the states within 0.1 eV of the edge.", "Spin–orbit coupling on its heavy atoms can change the masses markedly.", "The remaining notes are on the crystal's structure and ground state.", "The gap in r²SCAN is typically 20 to 30% too narrow, by our tests.", "With spin–orbit coupling a gap in r²SCAN is usually too narrow, so it needn't be nearer the real one than the gap without."], "caution": "Some of these results are doubtful; see the notes after them.", "values": {"electron_mass_mₑ": 0.93, "electron_masses_by_direction_mₑ": {"in the ab plane": 0.8, "along c": 1.4}, "electron_density_of_states_mass_mₑ": 1.5, "effective_density_of_conduction_states_at_300_K_per_cm3": 4.4e+19, "conduction_bottom_at": "R", "distance_to_the_next_conduction_band_eV": 0.39, "hole_mass_mₑ": 1.3, "hole_masses_by_direction_mₑ": {"in the ab plane": 1.0, "along c": 3.2}, "hole_density_of_states_mass_mₑ": 2.3, "effective_density_of_valence_states_at_300_K_per_cm3": 8.7e+19, "valence_top_at": "Z", "distance_to_the_next_valence_band_eV": 0.0}, "structure": {"cell": {"a": 4.155, "c": 6.226}, "sites": [["Y", "1a", 0, 0, 0], ["Ac", "1b", 0.5, 0.5, 0.3578], ["O", "2c", 0.5, 0, 0.1261], ["S", "1a", 0, 0, 0.5695]], "relaxed_in": "r²SCAN", "starting_structure": "a calculated one from the Alexandria database"}, "ground_state": {"method": "r²SCAN", "program": "dft", "energy_above_hull_meV_per_atom": 42, "magnetic_order": "none"}, "notes_on_the_results": {"notes": ["Two bands meet at the valence top, to within 5 meV.", "HSE06 puts the conduction bottom at Γ, so the electrons' masses may differ from these."]}, "run_times": {"this_property": ["r²SCAN single point with band energies, 6 runs (5 atoms, 96 k-points): from 12 s (bands at 60 k-points) to 37 s (bands at 221 k-points) on 4 vCPUs (Intel Xeon), summing to 2.3 min.", "BoltzTraP2, band interpolation and Boltzmann transport (5 atoms, 4 bands, 505 irreducible k-points): 24 s on 4 vCPUs (AMD EPYC).", "Together these used 11 vCPU-minutes."]}}